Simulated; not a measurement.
{"material": "amorphous SiO₂/largely crystalline HfO₂ with an oxide layer of 75% Tb and 25% Pr", "family": "dipole layers between amorphous silica and largely crystalline hafnia", "design": {"dopant": "Pr", "codopant": "Tb", "share": 75}, "added_cations_1e14_per_cm2": {"Pr": 1.81, "Tb": 5.44}, "method": "Learned potentials made this structure. NEP89 quenched the two films, and PET-MAD relaxed them, and then, with every mass set to 25 u, melted the middle of the stack at 5000 K, held it at 3200 K for 4.5 ps, cooled it to 1400 K in 9 ps and then to 100 K, and relaxed it. r²SCAN in our DFT code at 500 eV (PAW, Γ point, dipole correction) then relaxed it for up to 12 steps, towards 0.12 eV/Å. Atoms tagged 0 stayed where the potentials put them, and those tagged 2 moved as one body. The undoped stacks' and crystalline oxides' values were calculated beforehand in our DFT code, with the same PAW files. A threshold shift is the vacuum step of a blank, which is the same stack with a layer of HfO₂, less this stack's. The learned potential is poor for open 4f shells, so it melted La in place of Pr, and only the DFT relaxation tells the two apart. There Pr is trivalent, with its 4f electrons held in the core, so their levels are left out of the gap. The learned potential is poor for open 4f shells, so it melted Y in place of Tb, and only the DFT relaxation tells the two apart. There Tb is trivalent, with its 4f electrons held in the core, so their levels are left out of the gap.", "check_against_measurements": "This method missed its check: for six elements, differences between mean shifts were 0.32 V off, where 0.25 was allowed and predicting no change gives 0.44. That supports a large change's direction, and not its size. The other quantities are unchecked. No measured shift was compared for Pr. No measured shift was compared for Tb.", "limits": "There is no silicon channel, gate metal or fixed charge, and the layer was put at the interface by hand. The potentials have no explicit long-range electrostatics. PET-MAD's energies favour large dipoles more than r²SCAN's do, so it probably exaggerates differences between layers. The slab's free faces can set its gap. The melt's height is fixed by an assumed volume for each oxide, which the added thickness mostly repeats.", "note": "This is one small glass. Its step scatters from glass to glass by 0.6 to 1.2 V, depending on the layer, so only the mean of many is a prediction. A state's shares are as our DFT code divides it among the atoms, and another division would give other shares.", "caution": "Some of these results are doubtful; see the notes after them.", "zero_of_the_shifts": "The blank only adds HfO₂ to HfO₂, which should shift nothing, yet its vacuum step lies 0.26 ± 0.05 V from that of the stack with no layer, for an unknown cause. So the zero of these shifts is unsure by about that much, and those from the blank were mostly more negative than the measured ones.", "threshold_shift_of_all_cells_V": {"mean": -0.464, "standard_error": 0.074, "cells": 128, "mean_from_the_stack_with_no_layer": -0.199}, "r2SCAN": {"vacuum_step_hafnia_less_silica_eV": -0.627, "slab_gap_eV": 3.981, "highest_filled_state_shares": {"Si": 0.03, "O": 0.94, "Hf": 0.01, "Tb": 0.02, "Pr": 0.0}, "lowest_empty_state_shares": {"Si": 0.04, "O": 0.56, "Hf": 0.06, "Tb": 0.3, "Pr": 0.04}, "threshold_shift_V": -0.989, "largest_force_left_eV_per_angstrom": 0.799, "dopants": {"Pr": {"effective_coordination_number": 6.01, "oxygen_bond_angstrom": 2.408, "share_of_its_oxygens_on_Si": 0.36, "share_of_its_oxygens_on_Hf": 0.64}, "Tb": {"effective_coordination_number": 4.87, "oxygen_bond_angstrom": 2.257, "share_of_its_oxygens_on_Si": 0.36, "share_of_its_oxygens_on_Hf": 0.64}}, "Si_O_Si_bridges": 43, "oxygens_on_one_Si": 10, "O_O_bonds": 0}, "structure_from_the_learned_potentials": {"cell_angstrom": [10.5, 10.5, 29.0], "elements": "Si O Si O O O O O O Si O O O O Si Si O Si O Si O O O O Si O Si Si O O Si O O Si Si Si O O O Si O Si O O O Si Si Si Si O O O O O O O O O O O Si Si O O Si O O Si O O O O Hf O O O O O O O O O O O Hf Hf Hf O Hf O O O O O Hf Hf O O Hf O Hf O O O Hf O O O O Hf Hf O O Hf O O O O Hf Hf O O Hf Hf O O Hf O O Hf O O O Hf Hf O O O Hf O Hf O Hf O O O O Tb Tb Tb Tb O O O Tb O O Pr Pr O O Tb O O", "tags": "11101010110010101110000110000110000010011010110111100110111000100001110011112122211211121222111221212222121122212221211121121112211112211221222211111111111111111111", "positions_angstrom": [[6.582, 4.182, 14.04], [10.354, 0.934, 10.134], [2.301, 8.786, 11.446], [9.895, 1.526, 6.07], [6.47, 7.644, 14.2], [2.95, 8.216, 5.347], [5.352, 5.035, 14.718], [3.954, 6.67, 8.772], [6.278, 9.889, 12.086], [10.487, 0.568, 11.747], [7.539, 0.433, 5.301], [5.524, 9.154, 5.272], [2.918, 8.837, 9.918], [8.316, 4.594, 7.713], [6.772, 9.102, 10.767], [4.426, 3.384, 8.595], [1.498, 4.532, 11.814], [7.217, 4.784, 8.897], [2.013, 2.409, 10.276], [0.412, 2.685, 6.612], [1.203, 8.597, 7.259], [1.874, 0.763, 8.237], [1.94, 2.366, 6.196], [7.765, 6.275, 9.382], [8.883, 7.03, 10.297], [10.326, 4.081, 6.048], [7.068, 9.426, 5.743], [8.041, 10.284, 8.342], [0.317, 2.795, 8.241], [3.492, 9.122, 12.495], [1.796, 2.899, 11.814], [9.375, 7.399, 7.293], [2.1, 6.208, 6.842], [9.219, 7.242, 5.675], [4.06, 9.236, 6.002], [2.875, 1.327, 7.047], [0.559, 1.99, 12.364], [3.12, 4.274, 8.267], [8.546, 5.795, 5.35], [7.904, 6.718, 14.377], [0.87, 5.874, 20.216], [1.636, 7.568, 6.069], [7.908, 8.002, 11.194], [5.764, 4.244, 8.242], [7.104, 4.068, 10.366], [5.689, 4.02, 11.225], [8.265, 1.59, 6.178], [4.185, 8.258, 9.04], [1.04, 5.909, 11.027], [4.699, 3.08, 10.231], [7.536, 10.188, 9.839], [0.289, 7.352, 5.142], [3.415, 0.221, 6.003], [9.912, 6.046, 11.119], [5.517, 8.481, 9.937], [9.588, 9.929, 8.006], [7.71, 5.282, 13.552], [6.058, 3.292, 12.688], [9.216, 0.149, 12.589], [7.849, 1.303, 7.757], [10.303, 8.498, 8.056], [2.657, 5.803, 8.316], [1.504, 5.894, 9.467], [7.112, 9.356, 7.375], [8.732, 4.411, 6.169], [4.313, 8.902, 7.553], [8.168, 8.371, 5.141], [0.97, 1.694, 9.236], [3.024, 2.553, 12.835], [10.04, 7.988, 9.584], [4.19, 2.051, 7.693], [7.878, 3.098, 5.676], [2.432, 1.971, 19.676], [0.635, 2.66, 15.378], [9.514, 8.655, 18.125], [0.861, 8.394, 19.764], [0.768, 4.208, 23.858], [0.669, 3.181, 20.066], [4.27, 4.208, 23.858], [0.769, 9.457, 23.859], [9.521, 1.799, 21.849], [2.152, 5.995, 17.954], [9.519, 5.866, 18.362], [7.77, 9.456, 23.858], [4.245, 9.832, 18.642], [5.953, 1.703, 16.092], [6.006, 7.252, 19.757], [4.271, 9.457, 23.858], [2.204, 7.296, 16.306], [6.02, 9.774, 22.039], [6.018, 1.801, 21.849], [9.521, 9.774, 22.038], [5.854, 8.584, 17.973], [4.228, 2.703, 16.071], [0.672, 4.599, 18.639], [2.519, 8.306, 23.429], [4.266, 7.017, 23.796], [7.782, 0.408, 15.967], [9.521, 3.057, 23.431], [7.794, 3.216, 19.99], [4.27, 5.642, 22.328], [7.772, 4.207, 23.859], [7.772, 7.015, 23.799], [4.271, 1.767, 23.805], [2.584, 7.184, 19.742], [2.52, 4.526, 22.04], [4.311, 8.44, 20.096], [2.309, 5.662, 15.037], [9.521, 4.521, 22.036], [6.02, 3.056, 23.432], [9.521, 8.306, 23.43], [7.776, 0.684, 20.025], [0.77, 7.015, 23.802], [4.271, 0.395, 22.333], [2.514, 7.052, 21.845], [4.209, 5.897, 20.102], [0.771, 1.766, 23.804], [5.441, 0.531, 14.557], [7.821, 4.656, 18.567], [0.792, 9.698, 18.16], [2.522, 1.804, 21.85], [4.301, 3.026, 19.659], [9.554, 1.938, 19.715], [2.52, 3.058, 23.433], [0.73, 0.655, 20.166], [4.33, 0.616, 20.214], [9.486, 7.389, 19.706], [6.021, 4.524, 22.04], [6.021, 7.05, 21.847], [6.074, 2.022, 19.676], [7.715, 5.877, 20.208], [6.463, 3.165, 17.833], [5.729, 0.722, 17.983], [7.771, 0.392, 22.331], [0.77, 5.644, 22.329], [7.688, 8.374, 19.876], [6.142, 5.884, 18.165], [7.77, 1.765, 23.801], [0.772, 0.394, 22.332], [8.975, 7.831, 13.988], [7.772, 5.641, 22.329], [9.523, 7.049, 21.847], [6.02, 8.307, 23.428], [2.521, 9.778, 22.041], [2.546, 0.49, 18.268], [1.141, 9.878, 11.701], [9.8, 0.778, 17.973], [7.786, 9.666, 13.864], [9.339, 2.132, 16.15], [4.53, 0.618, 12.733], [2.475, 3.458, 14.928], [1.01, 8.854, 16.346], [2.845, 8.419, 18.056], [3.948, 7.72, 15.541], [5.906, 7.126, 16.312], [2.165, 3.316, 18.074], [7.855, 6.305, 15.948], [4.238, 4.363, 17.867], [4.186, 6.693, 13.347], [9.478, 3.392, 18.008], [1.842, 7.194, 11.738], [7.796, 9.904, 18.165], [4.987, 5.408, 11.609], [7.206, 3.051, 15.079]]}, "structure_after_r2SCAN": {"cell_angstrom": [10.5, 10.5, 29.0], "elements": "Si O Si O O O O O O Si O O O O Si Si O Si O Si O O O O Si O Si Si O O Si O O Si Si Si O O O Si O Si O O O Si Si Si Si O O O O O O O O O O O Si Si O O Si O O Si O O O O Hf O O O O O O O O O O O Hf Hf Hf O Hf O O O O O Hf Hf O O Hf O Hf O O O Hf O O O O Hf Hf O O Hf O O O O Hf Hf O O Hf Hf O O Hf O O Hf O O O Hf Hf O O O Hf O Hf O Hf O O O O Tb Tb Tb Tb O O O Tb O O Pr Pr O O Tb O O", "tags": "11101010110010101110000110000110000010011010110111100110111000100001110011112122211211121222111221212222121122212221211121121112211112211221222211111111111111111111", "positions_angstrom": [[6.744, 3.81, 13.902], [10.369, 0.921, 10.152], [2.324, 8.739, 11.424], [9.895, 1.526, 6.07], [6.603, 7.254, 13.866], [2.95, 8.216, 5.347], [5.523, 4.654, 14.616], [3.954, 6.67, 8.772], [6.272, 9.826, 11.984], [10.543, 0.54, 11.754], [7.539, 0.433, 5.301], [5.524, 9.154, 5.272], [2.923, 8.836, 9.892], [8.316, 4.594, 7.713], [6.771, 9.067, 10.677], [4.426, 3.384, 8.595], [1.507, 4.492, 11.746], [7.23, 4.719, 8.903], [2.014, 2.385, 10.26], [0.412, 2.685, 6.612], [1.203, 8.597, 7.259], [1.874, 0.763, 8.237], [1.94, 2.366, 6.196], [7.747, 6.202, 9.433], [8.895, 6.988, 10.285], [10.326, 4.081, 6.048], [7.068, 9.426, 5.743], [8.041, 10.284, 8.342], [0.317, 2.795, 8.241], [3.551, 9.002, 12.449], [1.82, 2.877, 11.792], [9.375, 7.399, 7.293], [2.1, 6.208, 6.842], [9.219, 7.242, 5.675], [4.06, 9.236, 6.002], [2.875, 1.327, 7.047], [0.608, 1.957, 12.408], [3.12, 4.274, 8.267], [8.546, 5.795, 5.35], [8.091, 6.41, 14.019], [1.196, 5.032, 19.728], [1.636, 7.568, 6.069], [7.912, 7.998, 11.129], [5.764, 4.244, 8.242], [7.19, 3.862, 10.289], [5.781, 3.802, 11.152], [8.265, 1.59, 6.178], [4.176, 8.25, 9.018], [1.041, 5.877, 10.998], [4.726, 2.953, 10.174], [7.539, 10.198, 9.827], [0.289, 7.352, 5.142], [3.415, 0.221, 6.003], [9.916, 5.994, 11.086], [5.536, 8.428, 9.866], [9.588, 9.929, 8.006], [7.84, 4.903, 13.333], [6.108, 2.964, 12.562], [9.312, 0.104, 12.643], [7.849, 1.303, 7.757], [10.303, 8.498, 8.056], [2.657, 5.803, 8.316], [1.484, 5.888, 9.433], [7.112, 9.356, 7.375], [8.732, 4.411, 6.169], [4.313, 8.902, 7.553], [8.168, 8.371, 5.141], [0.965, 1.686, 9.232], [3.073, 2.497, 12.761], [10.04, 7.965, 9.574], [4.19, 2.051, 7.693], [7.878, 3.098, 5.676], [2.715, 1.253, 19.328], [0.961, 3.021, 15.805], [9.871, 7.926, 17.804], [1.133, 7.614, 19.519], [1.059, 3.385, 23.48], [0.905, 2.405, 19.546], [4.561, 3.386, 23.48], [1.06, 8.635, 23.481], [9.812, 0.976, 21.471], [2.481, 5.266, 17.378], [9.77, 5.094, 17.946], [8.061, 8.634, 23.48], [4.515, 9.094, 18.283], [6.236, 1.213, 15.896], [6.313, 6.559, 19.415], [4.562, 8.634, 23.48], [2.446, 6.887, 15.951], [6.312, 8.951, 21.661], [6.309, 0.978, 21.471], [9.812, 8.951, 21.66], [6.144, 7.912, 17.686], [4.551, 2.268, 15.711], [0.947, 3.775, 18.009], [2.81, 7.484, 23.051], [4.558, 6.194, 23.418], [8.047, -0.048, 15.688], [9.812, 2.234, 23.053], [8.072, 2.44, 19.71], [4.561, 4.819, 21.95], [8.063, 3.385, 23.481], [8.063, 6.192, 23.421], [4.562, 0.944, 23.428], [2.813, 6.387, 19.377], [2.811, 3.703, 21.662], [4.568, 7.649, 19.713], [2.631, 5.567, 14.367], [9.812, 3.698, 21.658], [6.311, 2.234, 23.054], [9.812, 7.483, 23.052], [8.058, -0.109, 19.619], [1.061, 6.192, 23.425], [4.562, -0.428, 21.955], [2.805, 6.23, 21.467], [4.486, 5.118, 19.728], [1.062, 0.944, 23.426], [5.679, 0.014, 14.415], [8.089, 3.911, 18.295], [1.086, 9.035, 17.953], [2.813, 0.982, 21.473], [4.59, 2.235, 19.467], [9.804, 1.184, 19.35], [2.811, 2.236, 23.055], [0.999, -0.143, 19.783], [4.662, -0.202, 19.862], [9.805, 6.593, 19.332], [6.312, 3.702, 21.663], [6.312, 6.227, 21.469], [6.35, 1.231, 19.365], [8.022, 5.126, 19.878], [6.672, 2.493, 17.612], [5.97, 0.04, 17.629], [8.062, -0.431, 21.953], [1.061, 4.821, 21.951], [8.02, 7.61, 19.504], [6.483, 5.213, 17.826], [8.061, 0.942, 23.423], [1.063, -0.429, 21.954], [9.111, 7.522, 13.537], [8.063, 4.818, 21.951], [9.814, 6.227, 21.469], [6.311, 7.484, 23.051], [2.812, 8.955, 21.664], [2.858, -0.19, 17.919], [1.211, 9.871, 11.69], [10.132, 0.094, 17.568], [7.83, 9.35, 13.659], [9.761, 1.526, 15.768], [4.592, 0.51, 12.758], [2.856, 3.418, 14.819], [1.307, 8.455, 16.004], [2.991, 7.746, 17.802], [4.204, 7.467, 15.368], [6.094, 6.473, 16.001], [2.582, 2.596, 17.79], [8.146, 6.144, 15.612], [4.584, 3.708, 17.782], [4.352, 6.661, 13.099], [9.603, 2.599, 17.655], [1.851, 7.16, 11.679], [8.108, 9.154, 17.746], [5.142, 5.208, 11.525], [7.432, 2.656, 14.865]]}, "notes_on_the_results": {"known_limit": "Where our DFT code holds a lanthanide's 4f shell in the core, it uses pslibrary's PAW files with an added f projector. That projector was set by agreement with VASP, so a repeat in VASP isn't wholly independent. "}, "run_times": ["melt and quench of 2 cells with the learned potential PET-MAD, 64 runs (164 atoms): 2,642 to 5,636 s each on 4 vCPUs (AMD EPYC, Intel Xeon).", "r²SCAN relaxation in our DFT code, 128 runs (164 atoms): 145 to 1,518 s each on 16 vCPUs (AMD EPYC, Intel Xeon).", "HSE06 single point in our DFT code, 4 runs (164 atoms): 459 to 726 s each on 16 vCPUs (AMD EPYC)."]}